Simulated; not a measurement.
{"formula": "FrLa(SeO4)2", "space_group": "P-3", "property": "band gap", "method": {"name": "HSE06, without phonons or spin–orbit coupling, but for the values that name the coupling", "program": "dft"}, "notes": ["The change that spin–orbit coupling makes to the gap is from HSE06 made self-consistent with it.", "The remaining notes are on the crystal's structure and ground state.", "Nearly all the compounds of Fr from which the hull is built are copies of like elements' compounds, so a missing competing phase is likelier than usual."], "values": {"band_gap_eV": 6.15, "gap_type": "direct", "valence_top_at": "Γ", "conduction_bottom_at": "Γ", "least_direct_gap_eV": 6.15, "band_gap_with_spin_orbit_eV": 6.09, "least_direct_gap_with_spin_orbit_eV": 6.09}, "structure": {"cell": {"a": 5.655, "c": 9.215}, "sites": [["Fr", "1a", 0, 0, 0], ["La", "1b", 0, 0, 0.5], ["Se", "2d", "1/3", "2/3", 0.2737], ["O", "2d", "1/3", "2/3", 0.0983], ["O", "6g", 0.0946, 0.369, 0.338]], "relaxed_in": "r²SCAN", "starting_structure": "a guess, made by putting other elements into another crystal's structure, with its cell estimated from like compounds, by learned potentials and a fit to DFT's volumes"}, "ground_state": {"method": "r²SCAN", "program": "dft", "energy_above_hull_meV_per_atom": 0, "band_gap_eV": 4.95, "band_gap_with_spin_orbit_eV": 4.9, "magnetic_order": "none"}, "notes_on_the_results": {"on_the_method": {"known_error": "In our tests on 19 crystals other than halides to which it gave over 6 eV, HSE06 missed the measured gap, mostly an edge of absorption, by 0.65 eV on average, and was usually too narrow."}}, "run_times": {"this_property": ["HSE06 single point with band energies (12 atoms, 32 k-points, bands at 1 k-point): 19 s on 16 vCPUs (Intel Xeon).", "HSE06 single point (12 atoms, 18 k-points): 7 s on 16 vCPUs (Intel Xeon).", "HSE06+SOC single point (12 atoms, 18 k-points): 92 s on 32 vCPUs (AMD EPYC).", "Together these used 56 vCPU-minutes."]}}